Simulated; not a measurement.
{"formula": "NdPO4", "space_group": "P2_1/c", "property": "the electronic and static permittivities, Born charges and optical vibrations at Γ", "method": {"name": "the dielectric response, starting from the crystal as relaxed in LDA", "program": "our DFT code", "run_in": "LDA", "as_run": ["Our DFT code calculated the response to a field and the vibrations at Γ by perturbation theory in LDA, for the relaxed crystal."], "by_quantity": ["birefringence: LDA, of the electrons alone, at long wavelengths; in size", "refractive index: LDA, of the electrons alone, at long wavelengths"], "in_general": "Perturbation theory gives the electronic permittivity and, except in most magnets, the Born charges. Where it can't take the ground state's functional, another stands in. Harmonic vibrations give the ions' part. Against measurements, r²SCAN's electronic permittivity was typically 5% off (HSE06's 2%), at worst 31% high or 66% low, and the top frequency 3%. Across 120 crystals, r²SCAN's static permittivity was typically 4% off below 20, and 21% above. Our DFT code gives the electrons' response and force constants. A repeat uses VASP. Our own scripts take slopes where runs give only forces or Berry phases, impose symmetry and sum rules, find the modes, and apply Gonze and Lee's formulas.", "caveats": ["Our PAW files hold the 4f electrons of Nd in the core, as those of a trivalent ion, so its 4f moments and levels are left out unless a method treats that shell by name."]}, "notes": ["Our DFT code calculated the response to a field and the vibrations at Γ by perturbation theory in LDA, for the relaxed crystal."], "values": {"electronic_permittivity": 3.59, "static_permittivity": 10.7, "refractive_index": 1.894, "birefringence": 0.075, "lowest_optical_vibration_at_Γ_in_cm⁻¹": 87, "highest_vibration_at_Γ_without_the_longitudinal_shift_in_cm⁻¹": 1100, "highest_vibration_at_Γ_with_the_longitudinal_shift_in_cm⁻¹": 1177}, "structure": {"cell": {"a": 6.322, "b": 6.887, "c": 8.036, "beta": 126.27}, "sites": [["Nd", "4e", 0.1796, 0.1572, 0.2806], ["P", "4e", 0.311, 0.6628, 0.1972], ["O", "4e", 0.1151, 0.6659, 0.6179], ["O", "4e", 0.1918, 0.5033, 0.2516], ["O", "4e", 0.3368, 0.606, 0.025], ["O", "4e", 0.408, 0.2136, 0.1228]], "relaxed_in": "LDA", "starting_structure": "a measured one from the Crystallography Open Database"}, "notes_on_the_results": {"notes": ["Electronic permittivity ε∞, with the ions held: 3.49 along b, and from 3.50 to 3.77 in the plane of a and c, with a mean of 3.59. Well below the gap and above the vibrations, the mean gives a refractive index of 1.894, and the birefringence is 0.075.", "Born charges in e, as means over directions: Nd +4.12, P +3.64 (principal values +3.31, +3.40 and +4.21), O1 −1.96 (principal values −2.58, −1.78 and −1.53), O2 −1.95 (principal values −2.87, −1.93 and −1.05), O3 −1.94 (principal values −2.71, −1.86 and −1.25), O4 −1.90 (principal values −2.71, −1.97 and −1.02).", "Static permittivity, with the ions free and the cell held: 9.50 along b, and from 10.1 to 12.6 in the plane of a and c, with a mean of 10.7. Of the 7.16 that the ions add to the mean, 1.27 comes from the vibration at 215 cm⁻¹ (kinetic energy 52% O and 42% Nd), 0.89 from that at 189 cm⁻¹ (70% O, 19% Nd and 10% P) and 0.86 from that at 164 cm⁻¹ (76% O and 15% Nd). The lowest vibration that adds 0.1 or more is at 94 cm⁻¹ (80% Nd and 15% O), and adds 0.13. The polar vibrations' mean frequency, weighted by what each adds and taken over inverse squares, is 196 cm⁻¹.", "Optical vibrations at Γ, without the longitudinal shift, run from 87 to 1100 cm⁻¹, and number 69. The lowest one's kinetic energy is 72% Nd and 24% O, and the highest one's 59% O and 41% P. With the field that a long polar wave brings, the highest frequency in any direction is 1177 cm⁻¹."]}, "run_times": {"this_calculation": ["Our DFT code, LDA DFPT Γ-point phonons, permittivity and Born charges with their ground state (24 atoms, 36 k-points): 4.0 min on 16 vCPUs (Intel Xeon)."]}}